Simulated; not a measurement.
{"formula": "CsNaAsCl6", "space_group": "P312", "property": "effective masses", "method": {"name": "r²SCAN+rVV10 without spin–orbit coupling or phonons, as the bare bands' conductivity masses, averaged over each edge's carriers at 300 K", "program": "The DFT code and BoltzTraP2 26.3.1"}, "notes": ["A carrier's mass is the harmonic mean over directions.", "The distance to the next band is the least at one k-point, among the states within 0.1 eV of the edge.", "The moments are held in their order, which a real crystal may have lost at 300 K. Another order, even of nearly the same energy, can halve or double a heavy mass.", "Values are capped at 50 mₑ. A heavier mass is only rough, and the interpolation's noise can make it far too light.", "The remaining notes are on the crystal's structure and ground state.", "r²SCAN+rVV10 can choose the wrong magnetic order, or give one to a crystal that really has none."], "caution": "Some of these results are doubtful; see the notes after them.", "structure": {"cell": {"a": 6.75, "c": 7.49}, "sites": [["Cs", "1a", 0, 0, 0], ["Na", "1d", "1/3", "2/3", 0.5], ["As", "1f", "2/3", "1/3", 0.5], ["Cl", "6l", 0.3853, 0.0405, 0.6856]], "relaxed_in": "r²SCAN+rVV10", "starting_structure": "a calculated one from the Alexandria database"}, "values": {"electron_mass_mₑ": "over 50", "electron_masses_by_direction_mₑ": {"in the ab plane": "over 50", "along c": "over 50"}, "electron_density_of_states_mass_mₑ": 15, "effective_density_of_conduction_states_at_300_K_per_cm3": 1.4e+21, "distance_to_the_next_conduction_band_of_its_spin_eV": 3.63, "hole_mass_mₑ": "over 50", "hole_masses_by_direction_mₑ": {"in the ab plane": "over 50", "along c": "over 50"}, "hole_density_of_states_mass_mₑ": 21, "effective_density_of_valence_states_at_300_K_per_cm3": 2.4e+21, "distance_to_the_next_valence_band_of_its_spin_eV": 1.06}, "ground_state": {"method": "r²SCAN+rVV10", "program": "dft", "energy_above_hull_meV_per_atom": 105, "magnetic_order": "antiferromagnetic", "kind_of_order_is_decided_in_this_method": false}, "notes_on_the_results": {"notes": ["Electrons: 77 mₑ in the ab plane and 280 along c, with a harmonic mean of 100. Their density-of-states mass, with all bands and valleys, is 14.5 mₑ. At the edge's own wavevector, the next band of its spin lies 3.82 eV higher. Among the states within 0.1 eV of the edge, that vertical distance falls to about 3.63 eV.", "Holes: 51 mₑ in the ab plane and 380 along c, with a harmonic mean of 71. Their density-of-states mass, with all bands and valleys, is 21.0 mₑ. At the edge's own wavevector, the next band of its spin lies 1.11 eV lower. Among the states within 0.1 eV of the edge, that vertical distance falls to about 1.06 eV.", "The gap of these bands, 0.47 eV, is well under HSE06's, 1.02, so their edges may be other states than the real ones, or have other shapes.", "The magnetic cell is twice as large as the crystal's primitive cell. That folds the bands, so the next band can be the same one, brought from another wavevector.", "The remaining notes are on the crystal's structure and ground state.", "The magnetic order is undecided, since the lowest states are too close to rank with confidence.", "The gap depends on the order: in r²SCAN+rVV10 and on the same k-points, another state, with a net moment of 1.0 μB per formula unit, has a gap that is 0.19 eV narrower.", "In r²SCAN+rVV10, a gap as narrow as this crystal's is often half the real one, or less."], "on_the_method": {"known_error": "We have no test on magnets or on bands as narrow as its electrons' and holes', whose masses depend strongly on the functional, and whose real carriers often hop as small polarons."}}, "run_times": {"this_property": ["r²SCAN+rVV10 single point with band energies, 5 runs (18 atoms, 75 k-points, spin-polarised): from 16 s (bands at 1 k-point) to 4.7 min (bands at 320 k-points) on 16 vCPUs (Intel Xeon), summing to 8.4 min.", "BoltzTraP2, band interpolation and Boltzmann transport (18 atoms, 4 bands, 17 irreducible k-points): 2 s on 4 vCPUs (AMD EPYC).", "Together these used 2.3 vCPU-hours."]}}